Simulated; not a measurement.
{"formula": "In2Si2O7", "space_group": "C2/m", "property": "point defect", "of": {"defect": "Si on In's site"}, "method": {"name": "DD-RSH-CAM supercell at one k-point, with the atoms held where r²SCAN left them after a search in PBEsol, and corrected for its size", "program": "VASP 6.6.1, with our DFT code for the band gap and the permittivities, and pydefect 0.10.1 for the correction", "known_error": "This sort of defect wasn't checked systematically, but donors' levels deeper than 0.1 eV were 0.4 eV from measured ones on average, and anion vacancies' 0.2 eV."}, "notes": ["Charges from +1 to −1 were calculated, in a supercell of 88 atoms whose images lie 10.3 Å apart. There, at one mean-value k-point, away from Γ, VASP relaxed nine defect structures with PBEsol, and then, with r²SCAN, the best at each charge that the defect held. A relaxation stops, often at its first step in the second functional, once it is predicted to gain under 4 meV more in the first or 8 meV in the second, and that gain is counted. One that runs out of steps may have up to 50 meV left. The size correction (after Kumagai and Oba) uses a static permittivity of 7.6 to 10.3 by axis.", "Only the nearest neighbours are listed, so longer bonds may be left out.", "The remaining notes are on the crystal's structure and ground state.", "The gap in r²SCAN is typically 20 to 30% too narrow, by our tests."], "caution": "Some of these results are doubtful; see the notes after them.", "values": {"host_band_gap_eV": 6.52, "stable_charges": [1, 0, -1], "further_charges_may_be_stable": true, "transition_levels": [{"charges": "+1/0", "above_valence_band_eV": 6.04, "below_conduction_band_eV": 0.48}, {"charges": "0/-1", "above_valence_band_eV": 6.12, "below_conduction_band_eV": 0.4}]}, "structure": {"cell": {"a": 6.65, "b": 8.634, "c": 4.711, "beta": 102.82}, "sites": [["In", "4g", 0, 0.3078, 0], ["Si", "4i", 0.2201, 0, 0.4101], ["O", "2c", 0, 0, 0.5], ["O", "4i", 0.3897, 0, 0.7171], ["O", "8j", 0.2348, 0.1557, 0.2186]], "relaxed_in": "r²SCAN", "starting_structure": "a measured one from the Crystallography Open Database"}, "ground_state": {"method": "r²SCAN", "program": "our DFT code", "energy_above_hull_meV_per_atom": 0, "magnetic_order": "none"}, "notes_on_the_results": {"notes": ["VASP then ran DD-RSH-CAM on three of the defect's structures and on the perfect cell, with the atoms held. Those are the states that were stable in r²SCAN or might become so, and the hybrid hasn't tested any other charge. The valence-band top is the perfect cell's highest level, moved by r²SCAN's step from its k-point to the true top, and the gap of 6.5 eV is DD-RSH-CAM's by our DFT code. DD-RSH-CAM's share of exact exchange falls from 100% at short range to 31% at long range, which is the inverse of the crystal's electronic permittivity, and is half way between at 0.3 Å.", "As the Fermi level rises through the gap, the defect's charge goes from +1 to 0, then −1. (+1/0) lies 6.04 eV above the valence-band top and 0.48 eV below the conduction-band bottom. (0/−1) lies 6.12 eV above the valence-band top and 0.40 eV below the conduction-band bottom.", "Counting from the valence-band top, the study from r²SCAN's energies, in HSE06's gap of 4.7 eV, has (+1/0) at 4.13 eV. That puts (+1/0) 0.58 eV below HSE06's conduction-band bottom. That study's energy at a charge of 0 isn't plain r²SCAN's, whose self-interaction tends to spread a carrier. The trapped electron's energy is taken from its orbital, as calculated in the same structure without that carrier.", "At a charge of +1, it has 6 O at 1.79 to 1.96 Å, where In had 6 O at 2.12 to 2.25 Å. At a charge of 0, with one unpaired electron and 57% of the atoms' spin on one In, it has 6 O at 1.74 to 1.96 Å, where In had 6 O at 2.12 to 2.25 Å. At a charge of −1, it has 3 O at 1.84 to 1.89 Å, where In had 6 O at 2.12 to 2.25 Å (of which 3 O are now 2.35 to 3.12 Å away), and lies 0.4 Å off the site.", "With self-interaction taken out, the study in r²SCAN traps an electron 0.58 eV from the conduction-band bottom, at a charge of 0. Methods can differ by half an eV or more on such a carrier, even on one structure.", "At a charge of −1 the extra electrons spread widely from each of the search's usual starting structures that settled in PBEsol, whose conduction band lies too low. So four distorted starting structures were relaxed again at a k-point where that band lies 0.86 eV higher. The lowest structure that kept those electrons localised was relaxed in r²SCAN at the usual k-point, and kept them there too.", "No starting structure put a second electron into the first one's distortion, so a state with two may lie lower than any here, which would deepen its level or add one.", "The charge 0 is stable by only 0.04 eV, which is within this method's error, so it may not be stable at all. In our tests on nine oxides of Zn, Cd or main-group metals, DD-RSH-CAM's gap was always wider than the measured one, by 0.7 eV on average. So this gap may be too wide, and levels may lie nearer one edge or both than is given."]}, "run_times": {"this_property": ["Our DFT code, r²SCAN DFPT permittivity and Born charges with their ground state (11 atoms, 80 k-points, further k-points of its own for the field's response): 10 s on 16 vCPUs (Intel Xeon).", "Our DFT code, RPA@r²SCAN dielectric matrix at one q-point with its ground state (11 atoms, 5 k-points, 1,184 empty bands, 150 eV screening cutoff): 10 s on 16 vCPUs (AMD EPYC).", "Our DFT code, DD-RSH-CAM single point (11 atoms, 48 k-points): 20 s on 16 vCPUs (Intel Xeon).", "Our DFT code, DD-RSH-CAM's screened stand-in single point with band energies (11 atoms, 48 k-points, bands at 3 k-points): 42 s on 16 vCPUs (AMD EPYC).", "Our DFT code, r²SCAN single point (11 atoms, 80 k-points): 7 s on 4 vCPUs (AMD EPYC).", "Our DFT code, HSE06 single point with band energies (11 atoms, 48 k-points, bands at 3 k-points): 27 s on 16 vCPUs (AMD EPYC).", "Our DFT code, r²SCAN single point with band energies (11 atoms, 144 k-points, bands at 4 k-points): 11 s on 4 vCPUs (AMD EPYC).", "Our DFT code, r²SCAN DFPT Γ-point phonons, permittivity and Born charges with their ground state (11 atoms, 80 k-points, further k-points of its own for the field's response): 21 s on 16 vCPUs (AMD EPYC).", "pydefect, finite-size charge corrections, 15 runs: 2 to 4 s each on 4 vCPUs, summing to 40 s.", "Its runs, timed or not, include those on the perfect crystal, and the semilocal search for the defect's structures."]}}